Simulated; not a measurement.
{"material": "amorphous SiO₂/largely crystalline HfO₂ with an oxide layer of 50% Be and 50% Ga", "family": "dipole layers between amorphous silica and largely crystalline hafnia", "design": {"dopant": "Be", "codopant": "Ga", "share": 50}, "added_cations_1e14_per_cm2": {"Be": 3.63, "Ga": 3.63}, "method": "Learned potentials made this structure. NEP89 quenched the two films, and PET-MAD relaxed them, and then, with every mass set to 25 u, melted the middle of the stack at 5000 K, held it at 3200 K for 4.5 ps, cooled it to 1400 K in 9 ps and then to 100 K, and relaxed it. r²SCAN at 500 eV (PAW, Γ point, dipole correction) then relaxed it for up to 12 steps, towards 0.12 eV/Å. Atoms tagged 0 stayed where the potentials put them, and those tagged 2 moved as one body. The undoped stacks' and crystalline oxides' values were calculated beforehand in the DFT code, with the same PAW files. A threshold shift is the vacuum step of a blank, which is the same stack with a layer of HfO₂, less this stack's.", "check_against_measurements": "This method missed its check: for six elements, differences between mean shifts were 0.32 V off, where 0.25 was allowed and predicting no change gives 0.44. That supports a large change's direction, and not its size. The other quantities are unchecked. No measured shift was compared for Be. No measured shift was compared for Ga.", "limits": "There is no silicon channel, gate metal or fixed charge, and the layer was put at the interface by hand. The potentials have no explicit long-range electrostatics. PET-MAD's energies favour large dipoles more than r²SCAN's do, so it probably exaggerates differences between layers. The slab's free faces can set its gap. The melt's height is fixed by an assumed volume for each oxide, which the added thickness mostly repeats.", "note": "This is one small glass. Its step scatters from glass to glass by 0.6 to 1.2 V, depending on the layer, so only the mean of many is a prediction. A state's shares are as the DFT code divides it among the atoms, and another division would give other shares.", "zero_of_the_shifts": "The blank only adds HfO₂ to HfO₂, which should shift nothing, yet its vacuum step lies 0.26 ± 0.05 V from that of the stack with no layer, for an unknown cause. So the zero of these shifts is unsure by about that much, and those from the blank were mostly more negative than the measured ones.", "threshold_shift_of_all_cells_V": {"mean": 0.03, "standard_error": 0.076, "cells": 126, "mean_from_the_stack_with_no_layer": 0.293}, "r2SCAN": {"vacuum_step_hafnia_less_silica_eV": -2.115, "slab_gap_eV": 4.135, "highest_filled_state_shares": {"Si": 0.03, "O": 0.95, "Hf": 0.0, "Ga": 0.01, "Be": 0.01}, "lowest_empty_state_shares": {"Si": 0.0, "O": 0.39, "Hf": 0.61, "Ga": 0.0, "Be": 0.0}, "threshold_shift_V": 0.51, "largest_force_left_eV_per_angstrom": 0.116, "dopants": {"Be": {"effective_coordination_number": 3.44, "oxygen_bond_angstrom": 1.575, "share_of_its_oxygens_on_Si": 0.18, "share_of_its_oxygens_on_Hf": 0.64}, "Ga": {"effective_coordination_number": 4.22, "oxygen_bond_angstrom": 1.878, "share_of_its_oxygens_on_Si": 0.59, "share_of_its_oxygens_on_Hf": 0.47}}, "Si_O_Si_bridges": 42, "oxygens_on_one_Si": 13, "O_O_bonds": 0}, "structure_from_the_learned_potentials": {"cell_angstrom": [10.5, 10.5, 28.0], "elements": "Si Si O O Si O O Si O Si Si Si O O O O Si Si O O O O Si O O O O O Si O Si O O O O O Si O Si O Si O O O O O O O O O Si O Si Si Si Si O Si O O O O O Si Si O O O O O O Si O Hf O Hf O O O O O O O O O Hf O Hf Hf O O O O O O Hf Hf O Hf Hf O O O O O O Hf Hf O Hf Hf Hf O O Hf O Hf O O Hf O Hf O O Hf Hf O Hf O O O O O O Hf O O O O Hf O Hf O O O Ga Be Ga O Be O O O O O Ga Be O O Be O Ga", "tags": "011000010001101000101101010110100101011010111000000101110001111011010101222121111121211212211212111121122221112122212222222212112221112211221111111111111111111111", "positions_angstrom": [[4.136, 7.156, 6.385], [3.812, 9.77, 14.478], [8.505, 3.703, 11.504], [8.192, 3.64, 8.704], [0.783, 10.255, 6.037], [3.46, 0.611, 9.069], [5.888, 6.121, 8.604], [4.018, 7.71, 12.205], [10.328, 5.417, 7.982], [1.398, 2.364, 6.531], [1.23, 7.497, 5.956], [5.96, 7.906, 14.005], [3.832, 0.887, 14.493], [1.045, 3.868, 6.107], [2.848, 0.506, 11.639], [9.166, 0.664, 8.902], [3.33, 0.616, 7.462], [4.938, 7.411, 9.001], [3.495, 4.866, 10.861], [4.761, 0.127, 6.923], [0.468, 8.856, 16.97], [8.033, 5.907, 10.277], [5.347, 4.935, 7.582], [0.786, 9.402, 12.542], [4.253, 4.158, 8.491], [3.387, 8.963, 13.122], [7.31, 9.97, 7.138], [9.666, 7.696, 9.468], [6.556, 9.596, 11.428], [4.71, 5.647, 6.266], [7.752, 4.311, 10.174], [0.608, 2.029, 7.912], [0.932, 1.259, 5.402], [0.757, 0.278, 10.207], [3.703, 7.352, 7.944], [1.333, 6.246, 9.874], [5.804, 9.42, 7.207], [4.315, 2.408, 10.657], [8.676, 7.329, 10.715], [8.168, 1.87, 6.757], [0.026, 1.448, 9.328], [9.794, 10.191, 6.634], [3.938, 2.471, 17.174], [5.306, 10.388, 10.729], [2.388, 6.913, 12.148], [0.265, 6.257, 5.513], [1.03, 7.616, 7.586], [5.348, 8.243, 6.138], [2.071, 10.156, 7.056], [5.714, 8.797, 8.71], [7.937, 3.423, 7.13], [0.059, 2.765, 10.205], [8.584, 0.428, 7.381], [1.244, 0.228, 11.754], [4.553, 3.888, 10.094], [2.057, 5.567, 11.15], [6.418, 3.913, 6.953], [10.377, 4.962, 6.42], [2.784, 7.264, 5.528], [4.354, 7.484, 10.565], [2.74, 9.207, 15.645], [6.138, 4.128, 10.393], [4.743, 6.765, 13.408], [0.256, 6.779, 8.751], [4.005, 0.83, 10.554], [9.532, 7.087, 12.096], [2.973, 2.084, 6.832], [7.582, 8.536, 10.716], [0.846, 8.879, 5.186], [1.093, 4.67, 12.05], [8.918, 4.305, 6.175], [1.566, 10.0, 16.535], [3.636, 0.36, 22.75], [10.255, 7.358, 21.286], [6.122, 2.108, 20.986], [6.338, 7.378, 17.442], [6.119, 5.608, 20.993], [0.872, 2.365, 17.963], [7.556, 4.916, 13.9], [10.064, 3.956, 19.206], [2.312, 4.181, 18.713], [7.491, 0.931, 18.372], [0.87, 9.106, 20.994], [9.643, 3.241, 13.715], [0.868, 5.609, 21.0], [1.28, 6.858, 16.501], [2.365, 0.006, 17.901], [2.342, 2.109, 22.378], [7.555, 0.352, 16.341], [8.884, 3.857, 22.755], [8.845, 2.114, 20.791], [5.361, 9.289, 14.744], [7.998, 9.012, 17.015], [3.598, 2.115, 20.794], [4.631, 0.603, 19.135], [10.255, 3.858, 21.283], [9.301, 2.088, 18.528], [6.972, 2.595, 13.49], [8.93, 5.595, 18.517], [2.762, 2.109, 18.673], [6.12, 9.107, 20.991], [7.382, 0.226, 12.131], [4.876, 3.798, 19.222], [3.596, 9.106, 20.798], [3.633, 3.858, 22.753], [8.842, 5.607, 20.798], [2.341, 5.607, 22.383], [3.706, 5.637, 18.689], [8.258, 6.214, 16.63], [9.193, 8.892, 18.643], [2.341, 9.106, 22.381], [3.85, 9.159, 18.621], [8.884, 0.361, 22.745], [8.882, 7.358, 22.756], [7.59, 9.106, 22.379], [5.973, 6.912, 15.395], [10.258, 0.358, 21.278], [6.443, 3.857, 22.804], [3.593, 5.607, 20.796], [7.592, 2.109, 22.375], [3.632, 7.357, 22.751], [5.008, 0.359, 21.28], [6.445, 0.36, 22.804], [1.193, 3.856, 22.81], [6.02, 2.375, 18.301], [7.59, 5.607, 22.381], [7.69, 7.249, 18.911], [10.05, 1.476, 14.558], [1.195, 0.359, 22.804], [1.192, 7.36, 22.814], [6.442, 7.358, 22.807], [0.265, 5.33, 17.288], [5.319, 9.092, 17.371], [10.182, 7.241, 19.105], [5.004, 3.858, 21.279], [8.844, 9.104, 20.796], [2.759, 5.955, 15.654], [0.124, 7.001, 14.609], [0.87, 2.11, 20.991], [5.005, 7.356, 21.28], [9.991, 0.224, 19.14], [8.576, 6.438, 14.662], [4.907, 7.363, 19.194], [8.323, 0.505, 14.437], [0.534, 1.43, 12.663], [4.524, 5.679, 15.366], [8.181, 3.621, 13.079], [10.44, 3.26, 11.919], [2.61, 7.338, 18.067], [6.393, 3.856, 14.095], [6.141, 1.765, 16.301], [7.604, 7.957, 13.959], [5.706, 8.538, 12.392], [9.146, 1.614, 16.517], [1.029, 0.662, 15.583], [4.54, 2.244, 15.443], [7.384, 1.148, 13.27], [4.995, 3.949, 14.778], [7.685, 3.596, 18.331], [0.845, 4.024, 18.173], [5.088, 5.673, 17.257], [0.634, 7.638, 12.863]]}, "structure_after_r2SCAN": {"cell_angstrom": [10.5, 10.5, 28.0], "elements": "Si Si O O Si O O Si O Si Si Si O O O O Si Si O O O O Si O O O O O Si O Si O O O O O Si O Si O Si O O O O O O O O O Si O Si Si Si Si O Si O O O O O Si Si O O O O O O Si O Hf O Hf O O O O O O O O O Hf O Hf Hf O O O O O O Hf Hf O Hf Hf O O O O O O Hf Hf O Hf Hf Hf O O Hf O Hf O O Hf O Hf O O Hf Hf O Hf O O O O O O Hf O O O O Hf O Hf O O O Ga Be Ga O Be O O O O O Ga Be O O Be O Ga", "tags": "011000010001101000101101010110100101011010111000000101110001111011010101222121111121211212211212111121122221112122212222222212112221112211221111111111111111111111", "positions_angstrom": [[4.136, 7.156, 6.385], [3.97, 9.855, 14.352], [8.584, 3.698, 11.429], [8.192, 3.64, 8.704], [0.783, 10.255, 6.037], [3.46, 0.611, 9.069], [5.888, 6.121, 8.604], [4.043, 7.742, 12.147], [10.328, 5.417, 7.982], [1.398, 2.364, 6.531], [1.23, 7.497, 5.956], [6.102, 8.001, 13.822], [3.97, 0.961, 14.283], [1.045, 3.868, 6.107], [2.903, 0.458, 11.599], [9.166, 0.664, 8.902], [3.33, 0.616, 7.462], [4.938, 7.411, 9.001], [3.545, 4.904, 10.854], [4.761, 0.127, 6.923], [0.669, 8.934, 16.792], [8.033, 5.914, 10.267], [5.347, 4.935, 7.582], [0.802, 9.42, 12.469], [4.253, 4.158, 8.491], [3.427, 8.97, 13.094], [7.31, 9.97, 7.138], [9.694, 7.704, 9.481], [6.616, 9.649, 11.3], [4.71, 5.647, 6.266], [7.77, 4.314, 10.156], [0.608, 2.029, 7.912], [0.932, 1.259, 5.402], [0.799, 0.26, 10.138], [3.703, 7.352, 7.944], [1.353, 6.256, 9.861], [5.804, 9.42, 7.207], [4.293, 2.436, 10.665], [8.691, 7.322, 10.699], [8.168, 1.87, 6.757], [0.038, 1.44, 9.309], [9.794, 10.191, 6.634], [4.09, 2.538, 16.926], [5.369, 10.462, 10.638], [2.436, 6.939, 12.109], [0.265, 6.257, 5.513], [1.03, 7.616, 7.586], [5.348, 8.243, 6.138], [2.071, 10.156, 7.056], [5.714, 8.797, 8.71], [7.937, 3.423, 7.13], [0.139, 2.766, 10.166], [8.584, 0.428, 7.381], [1.296, 0.228, 11.673], [4.575, 3.902, 10.089], [2.101, 5.586, 11.123], [6.418, 3.913, 6.953], [10.377, 4.962, 6.42], [2.784, 7.264, 5.528], [4.341, 7.497, 10.531], [3.019, 9.317, 15.626], [6.159, 4.124, 10.394], [4.844, 6.813, 13.307], [0.256, 6.779, 8.751], [4.038, 0.855, 10.524], [9.568, 7.05, 12.084], [2.973, 2.084, 6.832], [7.617, 8.53, 10.657], [0.846, 8.879, 5.186], [1.144, 4.7, 12.036], [8.918, 4.305, 6.175], [1.753, 10.097, 16.395], [3.91, 0.422, 22.434], [10.53, 7.419, 20.97], [6.396, 2.17, 20.67], [6.615, 7.426, 17.207], [6.394, 5.669, 20.677], [1.062, 2.44, 17.622], [7.64, 4.966, 13.69], [10.301, 3.998, 18.919], [2.509, 4.248, 18.45], [7.659, 0.95, 18.135], [1.145, 9.168, 20.678], [9.724, 3.256, 13.643], [1.143, 5.67, 20.683], [1.444, 6.916, 16.325], [2.534, 0.108, 17.762], [2.617, 2.17, 22.062], [7.615, 0.298, 16.142], [9.159, 3.918, 22.439], [9.12, 2.175, 20.474], [5.531, 9.39, 14.574], [8.271, 8.993, 16.726], [3.872, 2.177, 20.478], [4.896, 0.657, 18.837], [10.53, 3.92, 20.967], [9.501, 2.132, 18.241], [7.065, 2.618, 13.352], [9.149, 5.61, 18.218], [2.925, 2.192, 18.417], [6.395, 9.169, 20.675], [7.478, 0.28, 11.95], [5.123, 3.887, 18.919], [3.871, 9.168, 20.481], [3.908, 3.919, 22.436], [9.117, 5.669, 20.482], [2.616, 5.668, 22.067], [3.923, 5.702, 18.374], [8.443, 6.236, 16.369], [9.481, 8.938, 18.332], [2.616, 9.168, 22.065], [4.117, 9.23, 18.299], [9.159, 0.422, 22.429], [9.157, 7.42, 22.44], [7.865, 9.168, 22.063], [6.21, 6.99, 15.172], [10.533, 0.42, 20.962], [6.718, 3.918, 22.488], [3.867, 5.669, 20.48], [7.867, 2.17, 22.059], [3.907, 7.419, 22.435], [5.283, 0.42, 20.964], [6.72, 0.422, 22.488], [1.467, 3.918, 22.494], [6.21, 2.408, 18.042], [7.865, 5.668, 22.065], [7.961, 7.284, 18.664], [10.139, 1.465, 14.423], [1.47, 0.421, 22.488], [1.467, 7.422, 22.498], [6.717, 7.42, 22.491], [0.462, 5.344, 17.011], [5.68, 9.217, 17.135], [10.46, 7.278, 18.786], [5.279, 3.919, 20.963], [9.119, 9.166, 20.48], [2.946, 6.01, 15.531], [0.25, 7.067, 14.502], [1.145, 2.171, 20.675], [5.28, 7.417, 20.964], [10.234, 0.288, 18.846], [8.679, 6.514, 14.378], [5.168, 7.43, 18.875], [8.406, 0.5, 14.25], [0.624, 1.454, 12.556], [4.705, 5.764, 15.116], [8.286, 3.631, 12.989], [10.518, 3.277, 11.861], [2.843, 7.433, 17.842], [6.48, 3.912, 13.86], [6.283, 1.803, 16.063], [7.734, 8.069, 13.693], [5.729, 8.607, 12.255], [9.26, 1.56, 16.302], [1.194, 0.676, 15.375], [4.694, 2.328, 15.202], [7.492, 1.178, 13.11], [5.097, 4.021, 14.527], [7.914, 3.625, 18.052], [1.052, 4.07, 17.868], [5.326, 5.719, 16.977], [0.712, 7.664, 12.77]]}, "run_times": ["melt and quench of 2 cells with the learned potential PET-MAD, 64 runs (162 atoms): 2,162 to 5,181 s each on 4 vCPUs (AMD EPYC, Intel Xeon).", "r²SCAN relaxation, 127 runs (162 atoms): 99 to 544 s each on 16 vCPUs (AMD EPYC, Intel Xeon).", "HSE06 single point, 4 runs (162 atoms): 390 to 727 s each on 16 vCPUs (AMD EPYC, Intel Xeon)."]}